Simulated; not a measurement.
{"formula": "BaCu4SeS2", "space_group": "P4/mmm", "property": "refractive index and optical absorption", "method": {"name": "r²SCAN by independent particles, moved to HSE06's gap, without excitons, local fields, phonons or spin–orbit coupling", "program": "dft", "known_error": "In our tests on 54 crystals with direct gaps over 1.2 eV, it missed the refractive index measured below the gap by 3% on average, while Abbe numbers were about a quarter too high, and absorption near the edge was often only half the measured."}, "notes": ["The onsets share the error of HSE06's gap. In our tests on 80 compounds of Cu or Ag, HSE06 missed the measured gap by 0.35 eV on average, and was usually too narrow.", "The remaining notes are on the crystal's structure and ground state.", "r²SCAN puts Cu's and Ag's filled d levels too high, so such a compound's gap is typically 0.6 to 1.1 eV too narrow, and can close."], "caution": "Some of these results are doubtful; see the notes after them.", "values": {"refractive_index_at_long_wavelengths": 3.19, "electronic_permittivity": 10.2, "refractive_index_at_589_nm": 3.49, "refractive_index_at_589_nm_by_polarisation": {"across c": 3.29, "along c": 3.86}, "birefringence_at_long_wavelengths": 0.077, "birefringence_at_589_nm": 0.578, "abbe_number": null, "onset_of_direct_absorption_at_1_per_μm_eV": 0.76, "onset_above_band_gap_eV": 0.0, "onset_of_direct_absorption_at_10_per_μm_eV": 2.12, "direct_absorption_at_589_nm_per_μm": 9.4, "efficiency_of_an_ideal_solar_cell_0.5_μm_thick_by_direct_absorption_percent": 24.6}, "structure": {"cell": {"a": 3.911, "c": 9.409}, "sites": [["Ba", "1a", 0, 0, 0], ["Cu", "4i", 0, 0.5, 0.3267], ["Se", "1b", 0, 0, 0.5], ["S", "2h", 0.5, 0.5, 0.1897]], "relaxed_in": "r²SCAN", "starting_structure": "a calculated one from the Alexandria database"}, "ground_state": {"method": "r²SCAN", "program": "dft", "energy_above_hull_meV_per_atom": 61, "magnetic_order": "none"}, "notes_on_the_results": {"notes": ["Every transition is moved up by 0.58 eV, which makes the least direct gap 0.76 eV, as in HSE06. That is also its band gap.", "The transition across r²SCAN's least direct gap, at Γ, is weak: its Kane energy 2|p|²/m is 0.74 eV, as a mean over polarisations (1.1 across c and 0.00 along c). That is summed over the 2 transitions within about 0.03 eV of the lowest. The first transition at that point whose mean Kane energy is 1 eV or more lies 0.69 eV higher.", "Some polarisation reaches 1 per μm at 0.76 eV, and at 0.90 eV all of them do, a spread of 0.14 eV. By axis, it is first reached at 0.76 eV across c and 0.90 eV along c.", "Up to 8 eV, the mean ε₂, smoothed by 0.1 eV, has peaks of 3.7 at 0.9 eV, 7.2 at 2.6 eV, 7.8 at 3.9 eV and 9.2 at 5.0 eV.", "Light of 589 nm lies above the direct gap, so the index there is the real part of a complex one, which we haven't tested and which can change fast with the wavelength. The mean index rises by 0.0403 from 656 to 486 nm, for an Abbe number of 61.8, which doesn't count, since the crystal absorbs at or near those wavelengths.", "Sunlight (AM1.5G) offers 57.0 mA/cm² above the band gap of 0.76 eV, of which a film 500 nm thick on a mirror, with no reflection at its front, absorbs 55.7. With only the radiative loss of a perfect absorber with that gap, a film's efficiency would be 24.6%. That is as uncertain as the absorption near the edge.", "The shift exceeds the gap that it corrects, so the strength of the absorption near the edge is uncertain.", "Spin–orbit coupling, which is left out, narrows the least direct gap by 0.05 eV, and may move the onsets by as much."]}, "run_times": {"this_property": ["HSE06 single point with band energies, 6 runs (8 atoms, 147 k-points): from 17 s (bands at 4 k-points) to 23 s (bands at 9 k-points) on 16 vCPUs (AMD EPYC), summing to 2.1 min.", "HSE06 single point (8 atoms, 147 k-points): 14 s on 16 vCPUs (AMD EPYC).", "r²SCAN single point with independent-particle optics (8 atoms, 256 k-points, 128-point k-mesh for the optics, 92 bands, k·p interpolation between the k-points): 36 s on 4 vCPUs (AMD EPYC).", "r²SCAN single point with independent-particle optics (8 atoms, 256 k-points, 1 k-point for the optics, 16 empty bands): 18 s on 4 vCPUs (AMD EPYC).", "Together these used 40 vCPU-minutes."]}}